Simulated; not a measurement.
{"formula": "Sr2BeUS5", "space_group": "Cmc2_1", "property": "refractive index and optical absorption", "method": {"name": "r²SCAN by independent particles, moved to HSE06's gap, without excitons, local fields, phonons or spin–orbit coupling", "program": "dft", "known_error": "We have no test on magnets, and in our tests on 54 other crystals with direct gaps over 1.2 eV, it missed the refractive index measured below the gap by 3% on average."}, "notes": ["Spin–orbit coupling, which is left out, splits a partly filled f shell, and may change the gap and this spectrum markedly.", "The onsets share the error of HSE06's gap. We have no test on such magnets, and in our tests on four magnetic dioxides of actinides HSE06 missed the measured gap by 0.3 eV on average.", "The remaining notes are on the crystal's structure and ground state.", "A partly filled 5f shell has several states in r²SCAN, and a calculation can end in one that is up to 0.1 eV per atom above the lowest, with another gap and another ranking of the magnetic orders.", "The ground state's moments on uranium are the spins alone, without the orbital moments that spin–orbit coupling brings. The real moments on uranium, and their order, may be quite different, or they may vanish.", "r²SCAN puts the filled 5f levels of uranium too high and the empty ones too low, so the real gap may be much wider than r²SCAN's.", "The ground state's band edges weren't searched for again with spin–orbit coupling, so its gap with that may be too wide. The ground state's two gaps alone don't show whether spin–orbit coupling has inverted the bands.", "With spin–orbit coupling a gap in r²SCAN is usually too narrow, unless the bands are inverted, so it needn't be nearer the real one than the gap without.", "r²SCAN can choose the wrong magnetic order, or give one to a crystal that really has none."], "caution": "Some of these results are doubtful; see the notes after them.", "structure": {"cell": {"a": 3.984, "b": 17.091, "c": 12.429}, "sites": [["Sr", "4a", 0, 0.1123, 0], ["Sr", "4a", 0, 0.1174, 0.3501], ["Be", "4a", 0, 0.4405, 0.2734], ["U", "4a", 0, 0.194, 0.6608], ["S", "4a", 0, 0.0393, 0.6842], ["S", "4a", 0, 0.3001, 0.0126], ["S", "4a", 0, 0.3165, 0.3131], ["S", "4a", 0, 0.3479, 0.6737], ["S", "4a", 0, 0.4996, 0.4142]], "relaxed_in": "r²SCAN", "starting_structure": "a calculated one from the Alexandria database"}, "values": {"refractive_index_at_long_wavelengths": 2.29, "electronic_permittivity": 5.27, "refractive_index_at_589_nm": 2.64, "refractive_index_at_589_nm_by_polarisation": {"along a": 3.25, "along b": 2.37, "along c": 2.3}, "birefringence_at_long_wavelengths": 0.231, "birefringence_at_589_nm": 0.953, "abbe_number": null, "onset_of_direct_absorption_at_1_per_μm_eV": 2.12, "onset_above_band_gap_eV": 0.1, "onset_of_direct_absorption_at_10_per_μm_eV": 2.63, "direct_absorption_at_589_nm_per_μm": 0.53, "efficiency_of_an_ideal_solar_cell_0.5_μm_thick_by_direct_absorption_percent": 19.2}, "ground_state": {"method": "r²SCAN", "program": "dft", "energy_above_hull_meV_per_atom": 57, "magnetic_order": "antiferromagnetic", "kind_of_order_is_decided_in_this_method": false}, "notes_on_the_results": {"notes": ["Every transition is moved up by 1.39 eV, which makes the least direct gap 2.02 eV, as in HSE06. That is also its band gap. The spectrum's run in the DFT code moved the transitions up by 1.26 eV, and our own script moved them from there to HSE06's direct gap, keeping their dipoles and finding the change in ε₁ by the Kramers–Kronig relation.", "The transition across r²SCAN's least direct gap is forbidden or nearly so: its Kane energy 2|p|²/m is under 0.01 eV. The first transition at that point whose mean Kane energy is 1 eV or more lies 2.13 eV higher.", "Some polarisation reaches 1 per μm at 2.10 eV, and at 3.10 eV all of them do, a spread of 1.00 eV. By axis, it is first reached at 2.10 eV along a, 3.10 eV along b and 2.39 eV along c.", "Up to 9 eV, the mean ε₂, smoothed by 0.1 eV, has peaks of 2.1 at 2.6 eV and 8.2 at 8.8 eV.", "Light of 589 nm lies above the direct gap, so the index there is the real part of a complex one, which we haven't tested and which can change fast with the wavelength. The mean index rises by 0.0688 from 656 to 486 nm, for an Abbe number of 24.1, which doesn't count, since the crystal absorbs at or near those wavelengths.", "The mean indices, the absorption, its onsets and the efficiency are from n and k averaged over the three principal polarisations, whose permittivities are the eigenvalues of the complex tensor. The electronic permittivity is the mean of those eigenvalues in the static limit, and so needn't be the mean index squared. At 589 nm the three polarisations have indices of 2.30, 2.37 and 3.25, and coefficients 4πk/λ of 0.08, under 0.01 and 1.5 per μm. Where the polarisations differ much, a real film or powder can be far from their mean, depending on its grains' size and orientation.", "Sunlight (AM1.5G) offers 14.2 mA/cm² above the band gap of 2.02 eV, of which a film 500 nm thick on a mirror, with no reflection at its front, absorbs 12.1. With only the radiative loss of a perfect absorber with that gap, a film's efficiency would be 19.2%. That is as uncertain as the absorption near the edge.", "The shift exceeds the gap that it corrects, so the strength of the absorption near the edge is uncertain. Where that absorption is strong, the index is uncertain too, even at long wavelengths. In a magnet one shift for all transitions is crude, and those within an ion's own shell, which colour many such crystals, are missing. With uranium, spin–orbit coupling could lower the edge by anything from almost nothing to about 1.2 eV, and no value from this spectrum is corrected for that. If p, d or f levels of uranium form a band edge, spin–orbit coupling mixes them, which can brighten a weak or forbidden transition, though not one that parity forbids, and can shrink the spread between polarisations. r²SCAN misplaces the f levels of uranium, so the transitions from or to them are unreliable.", "The HSE06 gap to which the spectrum is moved is itself unsure. Another state of the electrons lies only 0.2 meV per atom above the one that is taken, and has a gap of about 1.9 eV, so the shift hangs on a very small difference in energy.", "The remaining notes are on the crystal's structure and ground state.", "The magnetic order is undecided, since the lowest states are too close to rank with confidence."]}, "run_times": {"this_property": ["HSE06 single point with band energies, 2 runs (36 atoms, 10 k-points, bands at 7 k-points, spin-polarised): 31 to 44 min each on 32 vCPUs (Intel Xeon).", "PBEsol+U single point, 2 runs (36 atoms, 4 k-points, spin-polarised): 44 s to 4.4 min each on 4 vCPUs (Intel Xeon).", "PBEsol+U single point (36 atoms, 4 k-points, spin-polarised): 2.6 min on 16 vCPUs (Intel Xeon).", "PBEsol+U search for the lowest filling of the orbitals (36 atoms, 4 k-points, spin-polarised, light settings): 8.2 min on 16 vCPUs (Intel Xeon).", "r²SCAN single point with independent-particle optics, 2 runs (36 atoms, 60 k-points, spin-polarised): 9.5 min (1 k-point for the optics, 140 empty bands) and 61 min (244 empty bands, k·p interpolation between the k-points) on 32 vCPUs (Intel Xeon).", "Together these used 81 vCPU-hours.", "Of these, the runs added for an absorption spectrum (methods run: r²SCAN) used 38 vCPU-hours.", "A calculation may also rest on runs that weren't added for it."]}}